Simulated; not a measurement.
{"formula": "Ta5Ge3", "space_group": "I4/mcm", "property": "cell", "units": {"volume": "Å³ per atom", "a": "Å", "c": "Å"}, "notes": ["A calculated cell leaves out zero-point and thermal expansion, unless its method names them.", "The starting structure is a calculated one from the Materials Project, with 16 atoms in the primitive cell.", "A method without structure_from relaxed the crystal itself. Its time sums all of its runs on this crystal, with any search of magnetic orders. A method with structure_from starts from that ground state, whose runs its time leaves out, and so does one with relaxed_again_from, which then relaxes the crystal by its own method. Runs on elements and free atoms, which many crystals share, are mostly left out too. Machines differ, so like runs' times can differ severalfold. K-points are counted before symmetry."], "calculated": {"learned potentials": [{"method": "MACE-MPA-0 (a learned potential that was trained on PBE), at its own relaxed structure and not DFT's", "program": "UPET 0.3.1; MACE 0.3.16; ASE 3.30", "calculation": "a look by learned potentials", "values": {"volume": 16.55}, "vCPU_hours": 0.28, "longest_run": "The learned potentials MACE-MPA-0, PET-MAD, PET-OMat and PET-OMATPES, relaxation in each (12 atoms): 34 s on 4 vCPUs (AMD EPYC)", "time_is_shared_with": ["PET-MAD", "PET-OMATPES", "PET-OMat"]}, {"method": "PET-MAD (a learned potential that was trained on r²SCAN), at its own relaxed structure and not DFT's", "program": "UPET 0.3.1; MACE 0.3.16; ASE 3.30", "calculation": "a look by learned potentials", "values": {"volume": 16.51}, "vCPU_hours": 0.28, "longest_run": "The learned potentials MACE-MPA-0, PET-MAD, PET-OMat and PET-OMATPES, relaxation in each (12 atoms): 34 s on 4 vCPUs (AMD EPYC)", "time_is_shared_with": ["PET-OMATPES", "PET-OMat", "MACE-MPA-0"]}, {"method": "PET-OMat (a learned potential that was trained on PBE), at its own relaxed structure and not DFT's", "program": "UPET 0.3.1; MACE 0.3.16; ASE 3.30", "calculation": "a look by learned potentials", "values": {"volume": 16.81}, "vCPU_hours": 0.28, "longest_run": "The learned potentials MACE-MPA-0, PET-MAD, PET-OMat and PET-OMATPES, relaxation in each (12 atoms): 34 s on 4 vCPUs (AMD EPYC)", "time_is_shared_with": ["PET-MAD", "PET-OMATPES", "MACE-MPA-0"]}, {"method": "PET-OMATPES (a learned potential that was trained on r²SCAN), at its own relaxed structure and not DFT's", "program": "UPET 0.3.1; MACE 0.3.16; ASE 3.30", "calculation": "a look by learned potentials", "values": {"volume": 16.55}, "vCPU_hours": 0.28, "longest_run": "The learned potentials MACE-MPA-0, PET-MAD, PET-OMat and PET-OMATPES, relaxation in each (12 atoms): 34 s on 4 vCPUs (AMD EPYC)", "time_is_shared_with": ["PET-MAD", "PET-OMat", "MACE-MPA-0"]}], "the local density approximation": [{"method": "LDA", "program": "our DFT code", "values": {"volume": 15.93, "a": 6.553, "c": 11.867}, "vCPU_hours": 0.18, "longest_run": "Our DFT code, LDA single point (16 atoms, 432 k-points): 33 s on 4 vCPUs (AMD EPYC)"}], "GGAs": [{"method": "AM05", "program": "VASP 6.6.1", "values": {"volume": 16.21, "a": 6.589, "c": 11.947}}, {"method": "BLYP", "program": "our DFT code", "values": {"volume": 17.47, "a": 6.752, "c": 12.261}, "vCPU_hours": 0.2, "longest_run": "Our DFT code, BLYP relaxation (16 atoms, 144 k-points, 6 steps): 31 s on 4 vCPUs (AMD EPYC)"}, {"method": "PBE", "program": "VASP 6.6.1", "values": {"volume": 16.81, "a": 6.667, "c": 12.101}}, {"method": "PBE", "program": "our DFT code", "values": {"volume": 16.8, "a": 6.665, "c": 12.102}, "vCPU_hours": 0.18, "longest_run": "Our DFT code, PBE relaxation (16 atoms, 144 k-points, 6 steps): 36 s on 4 vCPUs (AMD EPYC)"}, {"method": "PBEsol", "program": "our DFT code", "values": {"volume": 16.28, "a": 6.599, "c": 11.964}, "vCPU_hours": 0.19, "longest_run": "Our DFT code, PBEsol single point (16 atoms, 432 k-points): 30 s on 4 vCPUs (AMD EPYC)"}, {"method": "PBEsol", "program": "VASP 6.6.1", "values": {"volume": 16.28, "a": 6.599, "c": 11.963}}, {"method": "revPBE", "program": "our DFT code", "values": {"volume": 17.0, "a": 6.69, "c": 12.153}, "vCPU_hours": 0.22, "longest_run": "Our DFT code, revPBE relaxation (16 atoms, 144 k-points, 6 steps): 37 s on 4 vCPUs (AMD EPYC)"}, {"method": "RPBE", "program": "our DFT code", "values": {"volume": 17.08, "a": 6.7, "c": 12.174}, "vCPU_hours": 0.2, "longest_run": "Our DFT code, RPBE relaxation (16 atoms, 144 k-points, 6 steps): 36 s on 4 vCPUs (AMD EPYC)"}], "GGAs with dispersion forces": [{"method": "BEEF-vdW", "program": "VASP 6.6.1", "values": {"volume": 16.82, "a": 6.668, "c": 12.103}}, {"method": "optB86b-vdW", "program": "VASP 6.6.1", "values": {"volume": 16.5, "a": 6.629, "c": 12.013}}, {"method": "optB88-vdW", "program": "VASP 6.6.1", "values": {"volume": 16.74, "a": 6.662, "c": 12.071}}, {"method": "PBE+D3", "program": "our DFT code", "values": {"volume": 16.32, "a": 6.605, "c": 11.974}, "vCPU_hours": 0.2, "longest_run": "Our DFT code, PBE+D3 single point (16 atoms, 432 k-points): 33 s on 4 vCPUs (AMD EPYC)"}, {"method": "rev-vdW-DF2", "program": "VASP 6.6.1", "values": {"volume": 16.54, "a": 6.635, "c": 12.025}}, {"method": "revPBE+D3", "program": "our DFT code", "values": {"volume": 16.12, "a": 6.579, "c": 11.921}, "vCPU_hours": 0.14, "longest_run": "Our DFT code, revPBE+D3 single point (16 atoms, 432 k-points): 23 s on 4 vCPUs (AMD EPYC)"}, {"method": "rVV10", "program": "VASP 6.6.1", "values": {"volume": 17.09, "a": 6.703, "c": 12.172}}, {"method": "vdW-DF-cx", "program": "VASP 6.6.1", "values": {"volume": 16.33, "a": 6.607, "c": 11.973}}, {"method": "vdW-DF2", "program": "VASP 6.6.1", "values": {"volume": 17.83, "a": 6.799, "c": 12.346}}, {"method": "vdW-DF3-opt2", "program": "VASP 6.6.1", "values": {"volume": 16.49, "a": 6.628, "c": 12.01}}], "meta-GGAs": [{"method": "LAK", "program": "VASP 6.6.1", "values": {"volume": 16.99, "a": 6.688, "c": 12.155}}, {"method": "MS2", "program": "VASP 6.6.1", "values": {"volume": 16.17, "a": 6.585, "c": 11.936}}, {"method": "OFR2", "program": "VASP 6.6.1", "values": {"volume": 16.29, "a": 6.602, "c": 11.963}}, {"method": "revTPSS", "program": "VASP 6.6.1", "values": {"volume": 16.24, "a": 6.593, "c": 11.954}}, {"method": "r²SCAN", "program": "our DFT code", "values": {"volume": 16.5, "a": 6.627, "c": 12.023}, "vCPU_hours": 0.2, "longest_run": "Our DFT code, r²SCAN single point with density of states (16 atoms, 75 k-points, 600-point k-mesh for the density of states): 39 s on 4 vCPUs (AMD EPYC 7R43)"}, {"method": "r²SCAN", "program": "VASP 6.6.1", "values": {"volume": 16.49, "a": 6.626, "c": 12.016}}, {"method": "r²SCAN", "program": "ABINIT 10.8.3", "values": {"volume": 16.55, "a": 6.635, "c": 12.03}}, {"method": "r²SCAN+D3", "program": "our DFT code", "values": {"volume": 16.29, "a": 6.601, "c": 11.967}, "vCPU_hours": 0.21, "longest_run": "Our DFT code, r²SCAN+D3 single point (16 atoms, 32 k-points, spin-polarised): 24 s on 4 vCPUs (AMD EPYC)"}, {"method": "r²SCAN+D4", "program": "our DFT code", "values": {"volume": 16.43, "a": 6.618, "c": 12.003}, "vCPU_hours": 0.22, "longest_run": "Our DFT code, r²SCAN+D4 single point (16 atoms, 32 k-points, spin-polarised): 23 s on 4 vCPUs (AMD EPYC)"}, {"method": "r²SCAN+rVV10", "program": "our DFT code", "values": {"volume": 16.37, "a": 6.611, "c": 11.988}, "vCPU_hours": 0.2, "longest_run": "Our DFT code, r²SCAN+rVV10 single point (16 atoms, 147 k-points, spin-polarised, light settings): 43 s on 4 vCPUs (AMD EPYC 7R43)"}, {"method": "r²SCAN-L", "program": "VASP 6.6.1", "values": {"volume": 16.64, "a": 6.645, "c": 12.062}}, {"method": "SCAN", "program": "VASP 6.6.1", "values": {"volume": 16.16, "a": 6.598, "c": 11.88}}], "hybrid functionals": [{"method": "B3LYP", "program": "our DFT code", "values": {"volume": 16.98, "a": 6.688, "c": 12.15}, "vCPU_hours": 7.6, "longest_run": "Our DFT code, B3LYP relaxation (16 atoms, 75 k-points, 7 steps): 14 min on 16 vCPUs (Intel Xeon)"}, {"method": "HSE06", "program": "our DFT code", "values": {"volume": 16.45, "a": 6.617, "c": 12.023}, "vCPU_hours": 5.3, "longest_run": "Our DFT code, HSE06 relaxation (16 atoms, 75 k-points, 4 steps): 7.3 min on 16 vCPUs (AMD EPYC)"}, {"method": "HSE06", "program": "VASP 6.6.1", "values": {"volume": 16.36, "a": 6.643, "c": 11.861}}, {"method": "HSE06+D3", "program": "our DFT code", "values": {"volume": 15.82, "a": 6.535, "c": 11.854}, "vCPU_hours": 6.8, "longest_run": "Our DFT code, HSE06+D3 relaxation (16 atoms, 75 k-points, 6 steps): 7.6 min on 16 vCPUs (Intel Xeon)"}, {"method": "HSEsol", "program": "our DFT code", "values": {"volume": 16.13, "a": 6.575, "c": 11.939}, "vCPU_hours": 8.1, "longest_run": "Our DFT code, HSEsol relaxation (16 atoms, 75 k-points, 6 steps): 10 min on 16 vCPUs (Intel Xeon)"}, {"method": "PBE0", "program": "our DFT code", "values": {"volume": 16.45, "a": 6.617, "c": 12.023}, "vCPU_hours": 14, "longest_run": "Our DFT code, PBE0 single point (16 atoms, 75 k-points, spin-polarised): 16 min on 32 vCPUs (Intel Xeon)"}, {"method": "r²SCAN0", "program": "our DFT code", "values": {"volume": 16.29, "a": 6.598, "c": 11.975}, "vCPU_hours": 7.8, "longest_run": "Our DFT code, r²SCAN0 relaxation (16 atoms, 75 k-points, 6 steps): 7.0 min on 16 vCPUs (AMD EPYC)"}, {"method": "r²SCANh", "program": "our DFT code", "values": {"volume": 16.41, "a": 6.614, "c": 12.006}, "vCPU_hours": 8.9, "longest_run": "Our DFT code, r²SCANh relaxation (16 atoms, 75 k-points, 6 steps): 6.6 min on 16 vCPUs (AMD EPYC)"}]}}